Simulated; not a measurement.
{"formula": "Cu3Cr4(PO4)6", "space_group": "P-1", "property": "Bader charges", "method": {"name": "r²SCAN+U (U = 3 eV on Cu and 1 eV on Cr), with Bader's analysis of the density", "program": "our DFT code", "known_error": "In our tests on over 100 crystals, our DFT code's and VASP's mean charges of an element differed by 0.01 e in the median, and by about 0.3 e at most, in perchlorates, where our DFT code's match a calculation with all the electrons."}, "notes": ["Sites are numbered by element in the order of the structure's list, and are given only where an element's atoms differ by 0.05 e or more.", "A Bader charge is not an oxidation state: in a salt it's usually smaller, and in an alloy it also counts how the atoms share the space.", "Our own script averages the atoms' charges, and gives any maximum of the density on a bond between two like atoms of a non-metal or metalloid to those atoms.", "The remaining notes are on the crystal's structure and ground state.", "In our tests on ten oxides and oxychlorides of divalent Cu, the gap in r²SCAN with a U missed measured ones by 0.4 eV on average, and was from 1.0 too narrow to 0.4 too wide.", "r²SCAN+U can choose the wrong magnetic order, or give one to a crystal that really has none."], "structure": {"cell": {"a": 6.232, "b": 7.829, "c": 9.293, "alpha": 106.51, "beta": 107.29, "gamma": 100.75}, "sites": [["Cu", "1a", 0, 0, 0], ["Cu", "2i", 0.2847, 0.8156, 0.2973], ["Cr", "2i", 0.0479, 0.7106, 0.5207], ["Cr", "2i", 0.3813, 0.4582, 0.1089], ["P", "2i", 0.0967, 0.6039, 0.8366], ["P", "2i", 0.2244, 0.1452, 0.7642], ["P", "2i", 0.3988, 0.2373, 0.3691], ["O", "2i", 0.0096, 0.1877, 0.6571], ["O", "2i", 0.0771, 0.5532, 0.6577], ["O", "2i", 0.117, 0.5256, 0.1568], ["O", "2i", 0.1233, 0.8044, 0.919], ["O", "2i", 0.2047, 0.9428, 0.6986], ["O", "2i", 0.2238, 0.2019, 0.9384], ["O", "2i", 0.2494, 0.291, 0.4662], ["O", "2i", 0.2852, 0.0353, 0.244], ["O", "2i", 0.3163, 0.5485, 0.9216], ["O", "2i", 0.3608, 0.7414, 0.5021], ["O", "2i", 0.4425, 0.364, 0.2776], ["O", "2i", 0.4557, 0.2623, 0.7632]], "relaxed_in": "r²SCAN+U (U = 3 eV on Cu and 1 eV on Cr)", "starting_structure": "a calculated one from the Open Quantum Materials Database"}, "values": {"mean_charges_e": {"Cu": 1.35, "Cr": 1.99, "P": 3.89, "O": -1.47}, "charges_of_unlike_sites_e": {"Cu1": 1.41, "Cu2": 1.32}, "mean_basin_volumes_Å3": {"Cu": 10.2, "Cr": 7.7, "P": 2.7, "O": 13.2}}, "ground_state": {"method": "r²SCAN+U", "program": "our DFT code", "energy_above_hull_meV_per_atom": 2, "magnetic_order": "antiferromagnetic"}, "run_times": {"this_property": ["Our DFT code, r²SCAN+U single point with Bader charges (74 atoms, 48 k-points, spin-polarised): 9.1 min on 16 vCPUs (AMD EPYC)."]}}